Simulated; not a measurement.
{"formula": "CdSiP2", "space_group": "I-42d", "property": "an insulator's gap by GW with its levels iterated, and r²SCAN's screening held", "method": {"name": "evGW₀, starting from the crystal as relaxed in r²SCAN", "program": "VASP 6.6.1; our DFT code", "as_run": ["evGW₀, by VASP on top of our DFT code's G₀W₀, on the structure that r²SCAN relaxed in our DFT code, without spin–orbit coupling or phonons. The levels in G are iterated, while the orbitals and the screening stay r²SCAN's."], "by_quantity": ["band gap, least direct gap: evGW₀"], "in_general": "The quasiparticle levels are put back into the Green's function until they reproduce themselves, while the orbitals and the screening stay r²SCAN's. That suits s and p semiconductors, and fails where r²SCAN's bands are poor. Spin–orbit coupling and phonons are left out. On nine simple solids it missed measured gaps, with phonons' effect removed, by 0.1 eV on average and 0.4 at worst. Our DFT code calculates the first step and VASP the further cycles. Our own scripts extrapolate the first step in plane waves and k-points, add the cycles' change, and interpolate onto denser bands."}, "notes": ["evGW₀, by VASP on top of our DFT code's G₀W₀, on the structure that r²SCAN relaxed in our DFT code, without spin–orbit coupling or phonons. The levels in G are iterated, while the orbitals and the screening stay r²SCAN's."], "structure": {"cell": {"a": 5.696, "c": 10.476}, "sites": [["Cd", "4a", 0, 0, 0], ["Si", "4b", 0, 0, 0.5], ["P", "8d", 0.2963, 0.25, 0.125]], "relaxed_in": "r²SCAN", "starting_structure": "a calculated one from the Open Quantum Materials Database"}, "values": {"band_gap_by_evGW₀_in_eV": 2.24, "least_direct_gap_by_evGW₀_in_eV": 2.24}, "notes_on_the_results": {"notes": ["Band gap by evGW₀: 2.24 eV, direct, at Γ.", "Between the two edge states r²SCAN gives a gap of 1.60 eV, one step of GW from it gives 2.17 and evGW₀ gives 2.24.", "One step keeps only the share Z of the correction, 0.77 at the top and 0.80 at the bottom, and iterating the levels restores part of the rest.", "Convergence: the first step is our DFT code's, extrapolated in its k-mesh and basis, with a remainder that is fitted to higher cutoffs in small cells. What the cycles add to it is VASP's, on 16 k-points with the screening cut off at 100 eV. The numerical error is about ±0.10 eV, its largest part from the first step's extrapolations."], "on_the_method": {"caveats": ["The numerical error is about ±0.10 eV, its largest part from the first step's extrapolations."], "uncertainty_of_the_calculation": {"band gap": "0.1 eV"}}}, "run_times": {"this_calculation": ["Our DFT code, G₀W₀@r²SCAN quasiparticle energies with their ground state, 6 runs (8 atoms): from 26 s (4 k-points, 420 bands, 100 eV screening cutoff) to 8.5 min (4 k-points, 1,652 bands, 260 eV screening cutoff) on 4 vCPUs (Intel Xeon), summing to 16 min.", "Our DFT code, r²SCAN single point with band energies (8 atoms, 75 k-points, bands at 5 k-points): 7 s on 4 vCPUs (Intel Xeon)."]}}